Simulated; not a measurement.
{"material": "amorphous Zr₂Al₂O₇", "defect": "interstitial N", "method": "These results are calculated by density functional theory, in the hybrid HSE06 unless a key names another functional. The film is modelled by 6 periodic cells, with no surface, which were chosen from 8 for a low energy and a wide gap. First the learned potential PET-MAD-S 1.6 quenched them from the melt at about 60 K/ps, with springs to keep hot anions from pairing. r²SCAN then aged each by keeping whichever of over 100 local disturbances lowered it, and r²SCAN+rVV10 relaxed it to zero stress. Plain r²SCAN then relaxed its atoms once more. Each site is a random hollow of a cell. The film only relaxes about the defect, and isn't melted or annealed with it, so an impurity that was there during growth may be bonded otherwise. The search can move the defect by a bond or more, and to another place at each charge. Our plane-wave PAW DFT code relaxed each charge at fixed volume and spin, first in r²SCAN (500 eV) from distorted starts and from the neighbouring charges' structures, and then in HSE06 (450 eV) from the best of those, at Γ. Spin–orbit coupling and zero-point motion are left out. Charged cells have Kumagai and Oba's correction, and vertical levels that of Gake et al., both in our own code, with the film's dielectric constants from perturbation theory in r²SCAN, at Γ in one to three of its cells.", "known_error": "In our tests, mostly on vacancies, H and main-group guests in oxides and nitrides, a site's thermodynamic level in HSE06 moved by 0.05 eV in VASP at the same structures (root mean square), by 0.2 in a cell four times as large, and by 0.2 with 60% more starts, which moved a mean of six sites by 0.1. Most hardly moved, and a few by 1 eV or more. Those starts moved HSE06's vertical levels by 0.4 eV, and formation energies in both HSE06 and r²SCAN by 0.2, apart from two sites in Si₃N₄. Where we compared them, HSE06's gaps of such cells lay from about 1.5 eV under measured ones (SiO₂ and AlN) to about 1 over (Nb₂O₅), so whether a level near an edge is in a real film's gap isn't settled.", "check_against_measurements": "In HSE06, eleven vertical levels in amorphous oxides were 0.9 eV from measured absorption, photoemission and detrapping energies (root mean square), which misses our bar of 0.6, though an absorption also has the attraction that these leave out. The error in a change was 1.2 eV, against 2.1 for predicting none. HSE06's thermodynamic levels in two silicate glasses failed against redox potentials in melts: under 80% of pairs were in order, and changes were worse than predicting none. A melt compensates each charge and these cells don't, and the errors follow the defect's charge, by about 1 eV for each unit.", "definitions": "A level is the Fermi level at which two relaxed charges are equal in energy, whatever barrier lies between them. A vertical level keeps the atoms of its first charge, and has no attraction between electron and hole. Each method's edges are its own highest filled and lowest empty levels of the same cell with nothing added. They can be tail states, and they and the film's own traps can lie on the miscoordinated atoms that a fast quench leaves. U is the level at which a charge gains an electron less that at which it loses one. It is given only at sites where every carrier is on or beside the defect, so its mean needn't be the difference of the mean levels. A carrier counts as spread if under about half of it lies in a sphere of 15 atoms' volume. So small a cell can't hold a shallow, hydrogen-like state. A state with no unpaired electron is spin-restricted. Each method has its own state of each charge, which is the lowest that it found, except that one with a spread carrier has to be 0.7 eV lower to count, and one with a carrier trapped elsewhere 0.5 eV. Charges that weren't tried can be lower, as the film itself can trap further carriers. A bond is any contact within 0.45 Å of the covalent radii's sum that no third atom bridges at over 80°. Formation energies have the Fermi level at the method's own valence edge, and exchange atoms with N₂ molecules. They leave out what the glass itself gained, where undoing the defect shows a gain. An atom's spin or share is that in its Voronoi cell.", "charges_tried": ["+1", "0", "−1", "−2", "−3"], "site": "4 of 6", "place_angstrom": [5.53, 0.88, 2.82], "the_host_cells_atoms_by_number_of_bonds_in_r2scan": {"Al": {"4": 10, "5": 8, "6": 2}, "O": {"2": 2, "3": 54, "4": 13, "5": 1}, "Zr": {"5": 1, "6": 8, "7": 10, "8": 1}}, "structure_before_relaxing_made_from_the_r2scan_host": {"lattice_angstrom": [[10.825, 0.363, -0.146], [0.36, 10.8, 0.11], [-0.147, 0.114, 10.931]], "positions_angstrom": {"Al1": [8.62, 1.6, 8.9], "Al2": [7.58, 10.21, 0.3], "Al3": [9.9, 3.07, 6.56], "Al4": [7.28, 7.01, 9.49], "Al5": [2.55, 7.29, 1.94], "Al6": [4.23, 2.61, 1.33], "Al7": [7.4, 5.77, 1.21], "Al8": [0.47, 0.32, 7.69], "Al9": [0.63, 0.97, 4.49], "Al10": [3.41, 1.1, 4.15], "Al11": [5.43, 6.5, 3.53], "Al12": [4.3, 4.5, 7.26], "Al13": [2.96, 9.18, 3.81], "Al14": [6.0, 3.12, 3.83], "Al15": [-0.04, 1.85, 0.77], "Al16": [7.26, 8.46, 2.86], "Al17": [5.66, 9.37, 5.38], "Al18": [8.4, 4.58, 8.65], "Al19": [2.14, 2.72, 6.81], "Al20": [8.94, 8.15, 7.1], "O21": [10.21, 2.54, 4.97], "O22": [6.53, 9.32, 1.5], "O23": [3.67, 8.76, 9.24], "O24": [0.43, 10.71, 1.55], "O25": [4.21, 10.71, 0.08], "O26": [4.81, 0.51, 8.17], "O27": [4.79, 2.16, 4.75], "O28": [2.15, 1.82, 5.27], "O29": [8.53, 4.0, 7.0], "O30": [3.69, 6.69, 3.3], "O31": [4.61, 6.11, 6.29], "O32": [0.76, 6.1, 5.64], "O33": [2.18, 10.78, 3.63], "O34": [6.29, 4.76, 0.22], "O35": [-0.23, 4.74, 3.29], "O36": [3.4, 4.2, 1.33], "O37": [8.05, 9.9, 3.7], "O38": [4.32, 10.17, 4.61], "O39": [8.63, 4.89, 4.64], "O40": [10.26, 11.22, 3.91], "O41": [4.17, 5.38, 8.77], "O42": [3.5, 7.03, 0.4], "O43": [6.34, 9.62, 10.0], "O44": [1.32, 6.0, 1.52], "O45": [7.97, 8.26, 8.53], "O46": [9.11, 2.29, 1.45], "O47": [7.23, 1.41, 7.67], "O48": [8.36, 7.0, 5.92], "O49": [5.66, 8.69, 7.03], "O50": [9.15, 9.68, 1.04], "O51": [2.59, 8.17, 5.22], "O52": [3.8, 2.76, 7.63], "O53": [1.46, 5.86, 9.66], "O54": [1.82, 1.6, 0.18], "O55": [6.36, 6.85, 2.08], "O56": [3.65, 8.99, 2.11], "O57": [10.57, 7.65, 7.48], "O58": [10.7, 8.15, 10.39], "O59": [1.82, 1.35, 8.07], "O60": [0.53, 3.49, 7.22], "O61": [8.59, 10.71, 9.57], "O62": [8.31, 6.47, 10.85], "O63": [1.35, 8.34, 2.83], "O64": [5.57, 7.18, 9.95], "O65": [4.28, 2.88, 10.47], "O66": [8.04, 4.44, 2.07], "O67": [5.87, 3.84, 6.74], "O68": [10.41, 8.63, 4.76], "O69": [6.79, 1.08, 0.3], "O70": [8.05, 3.19, 9.64], "O71": [8.78, 9.86, 6.69], "O72": [3.44, 1.49, 2.39], "O73": [2.33, 7.25, 7.62], "O74": [7.53, 2.31, 4.31], "O75": [1.0, 10.54, 6.13], "O76": [5.95, 4.93, 4.22], "O77": [0.12, 3.72, 0.63], "O78": [2.59, 4.58, 6.71], "O79": [10.08, 1.5, 10.01], "O80": [9.78, 1.59, 7.48], "O81": [2.48, 4.45, 4.0], "O82": [8.9, 7.62, 2.83], "O83": [6.11, 8.03, 4.27], "O84": [0.55, 2.24, 2.78], "O85": [1.88, 9.37, 0.04], "O86": [9.94, 5.39, 8.88], "O87": [7.17, 5.76, 8.25], "O88": [0.75, 9.53, 8.53], "O89": [5.77, 2.88, 2.13], "O90": [6.55, 10.82, 5.9], "Zr91": [4.49, 7.41, 8.03], "Zr92": [0.79, 5.48, 7.75], "Zr93": [1.76, 7.99, 9.61], "Zr94": [8.18, 0.37, 4.97], "Zr95": [7.35, 2.85, 0.66], "Zr96": [2.52, 10.81, 1.46], "Zr97": [4.41, 5.19, -0.19], "Zr98": [9.41, 3.4, 3.21], "Zr99": [10.46, 10.26, 10.58], "Zr100": [5.48, 1.82, 6.74], "Zr101": [9.79, 6.57, 4.32], "Zr102": [1.53, 4.06, 2.33], "Zr103": [7.21, 5.27, 6.0], "Zr104": [2.76, 5.99, 5.14], "Zr105": [10.26, 9.55, 2.82], "Zr106": [10.56, 6.12, 10.76], "Zr107": [4.77, 8.91, 11.19], "Zr108": [3.39, 1.39, 9.45], "Zr109": [0.95, 8.51, 6.37], "Zr110": [7.04, 10.16, 8.16], "N111": [5.53, 0.88, 2.82]}}, "gap_in_hse06_ev": 5.17, "gap_in_r2scan_ev": 4.0, "levels": [{"charges": "+1/0", "above_valence_edge_in_hse06_ev": 1.58, "below_conduction_edge_in_hse06_ev": 3.59, "above_valence_edge_in_r2scan_ev": 0.71}, {"charges": "0/−1", "above_valence_edge_in_hse06_ev": 2.6, "below_conduction_edge_in_hse06_ev": 2.57, "above_valence_edge_in_r2scan_ev": 1.81}, {"charges": "−1/−2", "above_valence_edge_in_hse06_ev": 3.9, "below_conduction_edge_in_hse06_ev": 1.28, "above_valence_edge_in_r2scan_ev": 2.93}, {"charges": "−2/−3", "above_valence_edge_in_hse06_ev": 2.26, "below_conduction_edge_in_hse06_ev": 2.91, "above_valence_edge_in_r2scan_ev": 1.51}, {"charges": "−1/−3", "above_valence_edge_in_hse06_ev": 3.08, "below_conduction_edge_in_hse06_ev": 2.09, "above_valence_edge_in_r2scan_ev": 2.22}], "vertical_levels": [{"from_charge": "0", "to_charge": "+1", "above_valence_edge_in_hse06_ev": -0.01, "below_conduction_edge_in_hse06_ev": 5.18, "notes_on_hse06": ["Here it lies within the valence band."]}, {"from_charge": "0", "to_charge": "−1", "above_valence_edge_in_hse06_ev": 4.4, "below_conduction_edge_in_hse06_ev": 0.77}, {"from_charge": "−1", "to_charge": "0", "above_valence_edge_in_hse06_ev": 0.71, "below_conduction_edge_in_hse06_ev": 4.46}, {"from_charge": "−2", "to_charge": "−1", "above_valence_edge_in_hse06_ev": 0.57, "below_conduction_edge_in_hse06_ev": 4.6}, {"from_charge": "−2", "to_charge": "−3", "above_valence_edge_in_hse06_ev": 4.44, "below_conduction_edge_in_hse06_ev": 0.73}, {"from_charge": "−3", "to_charge": "−2", "above_valence_edge_in_hse06_ev": 0.91, "below_conduction_edge_in_hse06_ev": 4.27}], "u_by_charge_in_hse06_ev": {"0": 1.02, "−1": 1.3, "−2": -1.63}, "gained_by_the_glass_itself_in_r2scan_ev": 0.07, "states_in_hse06": [{"charge": "+1", "unpaired_electrons": 0, "carriers": "on or beside the defect", "lowest_of_the_charges_tried_at_fermi_levels": "below 1.58 eV", "formation_energy_in_hse06_ev": 1.47, "formation_energy_in_r2scan_ev": 2.23, "correction_included_in_hse06_ev": 0.2, "bonds_of_the_added_N": "O at 1.41, O at 1.43, Al at 1.93, Zr at 2.32 Å", "new_bonds_between_anions": ["O39–N111 at 1.43 Å", "O74–N111 at 1.41 Å"], "other_minima": [{"uncorrected_energy_over_this_in_hse06_ev": 0.11, "unpaired_electrons": 0}, {"uncorrected_energy_over_this_in_hse06_ev": 0.14, "unpaired_electrons": 2}], "unpaired_electrons_tried_in_either_method": [0, 2], "starts": {"HSE06": 3, "r²SCAN": 28}, "largest_force_ev_per_angstrom": 0.016, "relaxed_positions_of_atoms_that_moved_over_0.15_angstrom": {"Al4": [7.24, 6.84, 9.62], "Al7": [7.56, 5.95, 1.46], "Al9": [0.67, 0.98, 4.65], "Al11": [5.27, 6.58, 3.38], "Al12": [4.25, 4.45, 7.45], "Al14": [5.75, 3.36, 3.7], "Al15": [0.08, 1.95, 0.58], "Al16": [7.31, 8.58, 2.96], "Al20": [8.85, 7.9, 7.21], "O21": [10.41, 2.75, 4.88], "O22": [6.6, 9.17, 1.5], "O26": [4.8, 0.42, 8.02], "O30": [3.54, 6.83, 3.35], "O31": [4.63, 6.03, 6.43], "O34": [6.58, 4.8, -0.07], "O37": [8.27, 9.84, 3.71], "O39": [8.16, 4.23, 4.6], "O40": [10.21, 11.45, 3.96], "O41": [4.17, 5.39, 8.94], "O45": [7.86, 8.12, 8.6], "O46": [9.24, 2.36, 1.24], "O47": [7.2, 1.22, 7.72], "O48": [8.43, 6.77, 5.85], "O55": [5.85, 6.46, 1.74], "O62": [8.37, 6.61, 10.98], "O63": [1.37, 8.5, 2.78], "O65": [4.37, 2.76, 10.42], "O68": [10.42, 8.61, 4.58], "O69": [6.9, 1.07, 0.54], "O71": [8.8, 9.6, 6.78], "O74": [7.59, 2.12, 5.31], "O76": [5.73, 5.09, 4.24], "O77": [0.21, 3.83, 0.55], "O79": [10.23, 1.44, 9.81], "O80": [9.69, 1.52, 7.31], "O82": [8.34, 7.12, 2.82], "O84": [0.66, 2.4, 2.58], "O89": [5.68, 3.09, 1.99], "O90": [6.62, 10.68, 5.83], "Zr94": [8.29, 0.14, 5.22], "Zr97": [4.68, 5.31, 0.0], "Zr98": [9.54, 3.35, 3.04], "Zr102": [1.56, 4.21, 2.28], "Zr103": [6.97, 5.22, 6.09], "Zr105": [10.39, 9.89, 2.78], "N111": [7.57, 2.99, 4.2]}}, {"charge": "0", "unpaired_electrons": 1, "carriers": "on or beside the defect", "lowest_of_the_charges_tried_at_fermi_levels": "above 1.58 eV and below 2.60 eV", "formation_energy_in_hse06_ev": 3.05, "formation_energy_in_r2scan_ev": 2.94, "bonds_of_the_added_N": "O at 1.34, Al at 1.90, Zr at 2.32 Å", "new_bonds_between_anions": ["O74–N111 at 1.34 Å"], "atoms_with_most_spin": [{"atom": "N111", "spin": 0.7}, {"atom": "O74", "spin": 0.2, "from_the_added_atom_angstrom": 1.3, "bonds": "N at 1.34, Zr at 2.13, Zr at 2.40 Å"}], "other_minima": [{"uncorrected_energy_over_this_in_hse06_ev": 2.31, "unpaired_electrons": 1, "carriers": "some trapped elsewhere in the film"}], "unpaired_electrons_tried_in_either_method": [1, 3], "starts": {"HSE06": 2, "r²SCAN": 30}, "largest_force_ev_per_angstrom": 0.013, "relaxed_positions_of_atoms_that_moved_over_0.15_angstrom": {"Al4": [7.25, 6.83, 9.63], "Al7": [7.56, 5.97, 1.49], "Al11": [5.3, 6.56, 3.4], "Al14": [5.81, 3.33, 3.7], "Al15": [0.04, 1.93, 0.64], "Al20": [8.88, 7.96, 7.32], "O21": [10.33, 2.74, 4.93], "O22": [6.59, 9.18, 1.48], "O26": [4.81, 0.44, 7.98], "O30": [3.57, 6.83, 3.37], "O34": [6.57, 4.8, -0.05], "O35": [-0.24, 4.89, 3.24], "O37": [8.24, 9.84, 3.69], "O40": [10.24, 11.42, 3.93], "O43": [6.27, 9.79, 10.05], "O45": [7.87, 8.17, 8.7], "O46": [9.24, 2.43, 1.35], "O47": [7.2, 1.28, 7.79], "O55": [5.85, 6.49, 1.74], "O62": [8.39, 6.55, 10.98], "O65": [4.36, 2.72, 10.4], "O69": [6.93, 1.08, 0.55], "O71": [8.87, 9.67, 6.92], "O74": [7.58, 1.99, 5.26], "O76": [5.86, 5.07, 4.22], "O82": [8.35, 7.16, 2.78], "O84": [0.65, 2.36, 2.81], "O89": [5.67, 3.08, 1.99], "O90": [6.69, 10.64, 5.88], "Zr94": [8.4, 0.02, 5.21], "Zr97": [4.68, 5.32, -0.02], "Zr100": [5.62, 1.8, 6.63], "Zr105": [10.38, 9.83, 2.8], "Zr108": [3.51, 1.29, 9.33], "N111": [7.55, 2.66, 4.1]}}, {"charge": "−1", "unpaired_electrons": 0, "carriers": "on or beside the defect", "lowest_of_the_charges_tried_at_fermi_levels": "above 2.60 eV and below 3.08 eV", "formation_energy_in_hse06_ev": 5.65, "formation_energy_in_r2scan_ev": 4.75, "correction_included_in_hse06_ev": 0.0, "bonds_of_the_added_N": "O at 1.49, Al at 1.88, Zr at 2.22, Zr at 2.34 Å", "new_bonds_between_anions": ["O74–N111 at 1.49 Å"], "unpaired_electrons_tried_in_either_method": [0, 2], "starts": {"HSE06": 1, "r²SCAN": 32}, "largest_force_ev_per_angstrom": 0.039, "relaxed_positions_of_atoms_that_moved_over_0.15_angstrom": {"Al7": [7.53, 5.92, 1.42], "Al12": [4.24, 4.52, 7.4], "Al14": [5.94, 3.18, 3.69], "O22": [6.59, 9.14, 1.45], "O26": [4.79, 0.47, 8.01], "O34": [6.54, 4.76, -0.01], "O37": [8.23, 9.83, 3.65], "O41": [4.18, 5.43, 8.91], "O47": [7.16, 1.34, 7.86], "O55": [5.83, 6.45, 1.76], "O65": [4.33, 2.74, 10.4], "O68": [10.39, 8.52, 4.57], "O69": [6.91, 1.05, 0.49], "O74": [7.54, 2.3, 5.5], "O82": [8.33, 7.11, 2.75], "O89": [5.67, 3.03, 1.98], "Zr97": [4.67, 5.33, -0.01], "Zr105": [10.35, 9.73, 2.8], "Zr108": [3.48, 1.31, 9.34], "N111": [7.56, 2.26, 4.01]}}, {"charge": "−2", "unpaired_electrons": 1, "carriers": "on or beside the defect", "formation_energy_in_hse06_ev": 9.55, "formation_energy_in_r2scan_ev": 7.67, "correction_included_in_hse06_ev": 0.22, "bonds_of_the_added_N": "Al at 1.95, Zr at 2.10, Zr at 2.30, Zr at 2.64 Å", "atoms_with_most_spin": [{"atom": "N111", "spin": 0.76}, {"atom": "O74", "spin": 0.15, "from_the_added_atom_angstrom": 2.3, "bonds": "Al at 1.90, Zr at 2.19, Zr at 2.23, Zr at 2.52 Å"}], "other_minima": [{"uncorrected_energy_over_this_in_hse06_ev": 0.18, "unpaired_electrons": 1}], "unpaired_electrons_tried_in_either_method": [1], "starts": {"HSE06": 2, "r²SCAN": 27}, "largest_force_ev_per_angstrom": 0.019, "relaxed_positions_of_atoms_that_moved_over_0.15_angstrom": {"Al3": [9.67, 3.16, 6.41], "Al4": [7.51, 7.02, 9.74], "Al7": [7.56, 5.89, 1.53], "Al8": [0.33, 0.35, 7.75], "Al12": [4.11, 4.59, 7.6], "Al15": [0.09, 1.93, 0.45], "Al18": [8.25, 4.54, 8.91], "Al20": [8.55, 8.03, 6.98], "O21": [9.95, 2.23, 4.98], "O22": [6.63, 9.11, 1.44], "O23": [3.85, 8.47, 9.11], "O26": [4.74, 0.52, 8.01], "O29": [8.43, 3.95, 7.31], "O30": [3.62, 6.93, 3.52], "O31": [4.44, 6.22, 6.59], "O32": [0.6, 5.99, 5.63], "O34": [6.68, 4.72, 0.14], "O35": [-0.3, 4.83, 3.16], "O37": [8.24, 9.87, 3.62], "O39": [9.0, 4.56, 4.99], "O40": [10.38, 11.13, 3.83], "O41": [4.24, 5.5, 9.1], "O43": [6.3, 9.79, 9.98], "O45": [7.78, 8.25, 8.55], "O46": [9.4, 2.42, 1.29], "O47": [7.11, 1.42, 7.83], "O48": [8.04, 6.81, 5.81], "O49": [5.81, 8.74, 6.95], "O50": [9.24, 9.52, 0.98], "O51": [2.28, 8.24, 5.26], "O55": [5.84, 6.38, 1.88], "O57": [10.16, 7.5, 7.32], "O60": [0.36, 3.49, 7.09], "O62": [8.51, 6.57, 11.1], "O63": [1.45, 8.48, 2.72], "O64": [5.82, 7.24, 10.25], "O66": [8.08, 4.41, 2.26], "O67": [5.69, 3.99, 7.09], "O68": [10.31, 8.4, 4.47], "O69": [6.95, 1.0, 0.63], "O70": [8.07, 3.07, 9.81], "O71": [8.74, 9.73, 6.58], "O73": [1.84, 7.26, 7.54], "O74": [7.08, 2.77, 5.4], "O77": [0.39, 3.73, 0.62], "O78": [2.44, 4.66, 6.94], "O79": [10.23, 1.45, 9.8], "O80": [9.64, 1.61, 7.39], "O81": [2.5, 4.66, 4.12], "O82": [8.31, 7.11, 2.81], "O83": [6.06, 8.11, 4.15], "O84": [0.69, 2.37, 3.07], "O85": [1.97, 9.36, -0.09], "O86": [9.81, 5.37, 9.07], "O87": [7.1, 5.83, 8.46], "O89": [5.64, 3.1, 2.09], "O90": [6.63, 10.92, 5.78], "Zr91": [5.13, 7.29, 8.2], "Zr92": [0.53, 5.48, 7.76], "Zr93": [1.9, 7.89, 9.53], "Zr94": [8.21, 0.59, 4.85], "Zr95": [7.43, 2.83, 0.89], "Zr97": [4.78, 5.3, 0.17], "Zr98": [9.53, 3.29, 3.17], "Zr99": [10.55, 10.19, 10.48], "Zr100": [5.48, 1.98, 6.67], "Zr101": [9.67, 6.42, 4.33], "Zr102": [1.59, 4.14, 2.46], "Zr103": [7.17, 4.91, 6.02], "Zr104": [2.63, 6.15, 5.38], "Zr109": [0.58, 8.49, 6.39], "N111": [7.66, 1.97, 3.37]}}, {"charge": "−3", "unpaired_electrons": 0, "lowest_of_the_charges_tried_at_fermi_levels": "above 3.08 eV", "formation_energy_in_hse06_ev": 11.81, "formation_energy_in_r2scan_ev": 9.19, "correction_included_in_hse06_ev": 0.61, "bonds_of_the_added_N": "Al at 1.77, Zr at 1.89, Zr at 2.27 Å", "other_minima": [{"uncorrected_energy_over_this_in_hse06_ev": 0.18, "unpaired_electrons": 0}], "unpaired_electrons_tried_in_either_method": [0], "starts": {"HSE06": 2, "r²SCAN": 14}, "largest_force_ev_per_angstrom": 0.014, "relaxed_positions_of_atoms_that_moved_over_0.15_angstrom": {"Al7": [7.34, 5.82, 1.38], "Al9": [0.67, 0.91, 4.63], "Al11": [5.48, 6.47, 3.35], "Al16": [7.15, 8.53, 2.96], "O21": [10.36, 2.63, 4.94], "O22": [6.55, 9.09, 1.42], "O34": [6.47, 4.66, 0.01], "O37": [9.92, 7.6, 2.48], "O42": [3.39, 7.12, 0.32], "O55": [5.58, 6.34, 1.57], "O63": [1.53, 8.48, 2.85], "O82": [7.54, 6.81, 2.93], "O83": [5.84, 8.11, 4.17], "O84": [0.58, 2.3, 2.63], "Zr97": [4.6, 5.27, -0.03], "Zr101": [9.72, 6.64, 4.13], "N111": [7.83, -1.01, 3.55]}}]}